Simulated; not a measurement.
{"material": "amorphous SiO₂/largely crystalline HfO₂ with an oxide layer of 50% Sn and 50% W, at 10.9×10¹⁴ cations/cm²", "family": "thinner and thicker dipole layers between amorphous silica and largely crystalline hafnia", "design": {"dopant": "W", "codopant": "Sn", "share": 50, "cations": 12}, "added_cations_1e14_per_cm2": {"Sn": 5.44, "W": 5.44}, "method": "Learned potentials made this structure. NEP89 quenched the two films, and PET-MAD relaxed them, and then, with every mass set to 25 u, melted the middle of the stack at 5000 K, held it at 3200 K for 4.5 ps, cooled it to 1400 K in 9 ps and then to 100 K, and relaxed it. r²SCAN at 500 eV (PAW, Γ point, dipole correction) then relaxed it for up to 12 steps, towards 0.12 eV/Å. Atoms tagged 0 stayed where the potentials put them, and those tagged 2 moved as one body. The undoped stacks' and crystalline oxides' values were calculated beforehand in the DFT code, with the same PAW files. A threshold shift is the vacuum step of a blank, which is the same stack with a layer of HfO₂, less this stack's. The blank's layer has as many cations as this one. What HSE06 adds to the blank is taken from a blank with eight. No cell was tested for whether bonds still join the silica to the hafnia.", "check_against_measurements": "At this dose the method failed its check. With La, Al and Y, mean shifts from the blank were 0.37 V off, where predicting no shift gives 0.29, though the three came out in the measured order. From the stack with no layer, which wasn't the check's zero, they were 0.20 V off. The measured values were interpolated or scaled from other doses, and the other elements and quantities are unchecked at this one. No measured shift was compared for Sn. No measured shift was compared for W.", "limits": "There is no silicon channel, gate metal or fixed charge, and the layer was put at the interface by hand. The potentials have no explicit long-range electrostatics. PET-MAD's energies favour large dipoles more than r²SCAN's do, so it probably exaggerates differences between layers. The slab's free faces can set its gap. The melt's height is fixed by an assumed volume for each oxide, which the added thickness mostly repeats.", "note": "This is one small glass. Its step scatters from glass to glass by 0.6 to 1.2 V, depending on the layer, so only the mean of many is a prediction. A state's shares are as the DFT code divides it among the atoms, and another division would give other shares.", "zero_of_the_shifts": "The blank only adds HfO₂ to HfO₂, which should shift nothing, yet its vacuum step lies 0.41 ± 0.05 V from that of the stack with no layer, for an unknown cause. So the zero of these shifts is unsure by about that much, and those from the blank were mostly more negative than the measured ones.", "threshold_shift_of_all_cells_V": {"mean": -0.424, "standard_error": 0.084, "cells": 115, "mean_from_the_stack_with_no_layer": -0.031}, "left_out_of_the_mean_because": "the gap was under 0.2 eV", "r2SCAN": {"vacuum_step_hafnia_less_silica_eV": 0.543, "slab_gap_eV": 0.014, "highest_filled_state_shares": {"Si": 0.0, "O": 0.95, "Hf": 0.04, "W": 0.0, "Sn": 0.01}, "lowest_empty_state_shares": {"Si": 0.02, "O": 0.56, "Hf": 0.0, "W": 0.01, "Sn": 0.41}, "threshold_shift_V": -1.283, "largest_force_left_eV_per_angstrom": 0.105, "dopants": {"Sn": {"effective_coordination_number": 4.62, "oxygen_bond_angstrom": 2.008, "share_of_its_oxygens_on_Si": 0.28, "share_of_its_oxygens_on_Hf": 0.32}, "W": {"effective_coordination_number": 4.39, "oxygen_bond_angstrom": 1.821, "share_of_its_oxygens_on_Si": 0.1, "share_of_its_oxygens_on_Hf": 0.52}}, "Si_O_Si_bridges": 43, "oxygens_on_one_Si": 10, "O_O_bonds": 0}, "structure_from_the_learned_potentials": {"cell_angstrom": [10.5, 10.5, 33.0], "elements": "Si O O Si Si Si Si O O Si Si O Si O O O O O O Si O O Si O O O O Si O Si O Si O O O O O O Si O O O Si O Si O Si Si O Si O Si Si O O Si O O O O O O O Si O Si O O O O O O O O O O Hf O O O O O O Hf Hf O Hf Hf Hf Hf O Hf O O Hf Hf Hf O O O O O O Hf Hf O O O O O O O Hf O O Hf O O O O O Hf O Hf O O O O O O O Hf O Hf O Hf Hf O O O Hf O Hf Hf O O W W W O W O O O O O O O Sn W O O O O Sn Sn O O O O O O Sn W Sn O O O O O O Sn O O O O", "tags": "111001111100101010001101100110101000101010111000011100101001101101110101111211211211111112111211211121221121112122111221211122121221121121112211111111111111111111111111111111111111111111", "positions_angstrom": [[3.101, 9.026, 15.705], [3.98, 4.664, 10.855], [2.232, 0.953, 12.708], [3.596, 3.694, 6.734], [5.059, 10.08, 8.554], [8.877, 6.948, 13.408], [1.279, 6.088, 13.954], [0.464, 9.644, 12.242], [8.629, 3.181, 13.263], [1.981, 9.864, 12.847], [6.963, 6.134, 8.322], [6.933, 4.547, 8.612], [9.722, 10.207, 11.312], [4.485, 0.013, 5.344], [3.92, 7.109, 10.845], [4.47, 0.942, 7.858], [3.634, 3.143, 13.11], [0.477, 1.61, 8.001], [4.698, 9.013, 7.406], [1.615, 8.083, 7.193], [2.711, 6.147, 13.094], [10.076, 5.691, 9.476], [4.222, 6.594, 6.687], [10.459, 3.67, 11.358], [7.998, 3.445, 10.837], [10.227, 4.294, 7.344], [6.672, 10.283, 8.721], [4.412, 8.606, 11.176], [0.777, 4.559, 13.972], [5.058, 1.201, 6.341], [1.508, 6.42, 15.588], [3.952, 9.093, 5.943], [10.222, 10.462, 9.822], [4.401, 7.62, 5.406], [2.312, 8.982, 5.984], [0.42, 6.954, 7.121], [3.826, 10.409, 16.139], [8.428, 6.353, 7.619], [4.183, 3.376, 9.877], [5.656, 6.439, 7.43], [8.191, 6.755, 11.925], [4.059, 3.789, 8.282], [3.539, 1.788, 12.208], [3.322, 2.207, 10.632], [7.153, 3.234, 9.511], [4.502, 2.638, 5.89], [7.608, 0.792, 7.822], [0.862, 3.185, 7.818], [8.03, 2.126, 8.693], [7.418, 7.897, 11.057], [4.85, 0.883, 12.441], [0.58, 4.71, 10.298], [9.959, 5.845, 7.86], [2.048, 3.235, 6.718], [8.459, 9.179, 11.129], [10.395, 0.1, 8.255], [7.019, 7.165, 9.627], [1.39, 3.783, 9.245], [3.802, 5.15, 6.086], [4.379, 9.61, 9.905], [4.282, 10.045, 21.263], [8.996, 0.065, 7.393], [1.599, 5.758, 10.923], [3.095, 5.882, 11.49], [0.916, 9.347, 7.994], [9.138, 2.834, 11.803], [5.688, 2.754, 9.957], [5.978, 8.476, 11.654], [6.688, 1.162, 6.506], [0.236, 1.99, 14.691], [2.917, 7.122, 7.602], [10.187, 4.455, 16.663], [5.181, 10.209, 18.453], [9.161, 2.474, 22.764], [9.724, 5.293, 22.926], [6.757, 0.267, 27.656], [4.995, 3.2, 21.781], [10.45, 8.911, 18.482], [8.687, 6.044, 26.016], [9.591, 7.655, 16.165], [3.831, 10.232, 23.873], [9.951, 4.003, 25.275], [3.938, 7.224, 24.345], [9.816, 0.83, 21.856], [6.38, 3.15, 18.686], [8.341, 2.668, 15.765], [0.484, 0.387, 19.071], [5.254, 6.391, 23.15], [0.241, 2.414, 24.339], [5.284, 5.844, 26.526], [10.023, 7.488, 21.086], [5.609, 2.294, 24.682], [3.19, 2.51, 20.786], [3.597, 9.435, 26.484], [8.089, 8.201, 21.993], [10.318, 5.926, 24.693], [7.623, 7.622, 25.31], [0.475, 1.829, 20.452], [9.271, 1.204, 11.78], [3.957, 2.531, 23.485], [6.669, 4.845, 27.5], [9.137, 10.269, 15.324], [0.389, 7.544, 25.78], [5.517, 9.886, 26.466], [1.457, 3.557, 20.972], [6.518, 8.29, 23.439], [7.431, 2.71, 25.566], [6.381, 6.034, 24.812], [9.104, 7.573, 23.894], [1.328, 8.12, 23.168], [2.009, 2.507, 25.401], [1.382, 3.549, 22.978], [2.761, 0.578, 25.228], [6.082, 7.914, 26.636], [9.897, 4.272, 20.504], [8.287, 4.288, 22.131], [8.57, 5.865, 18.704], [6.402, 0.299, 24.849], [4.643, 4.13, 25.503], [7.428, 6.228, 21.832], [3.53, 6.575, 27.028], [2.952, 4.125, 24.343], [3.952, 4.9, 22.685], [3.652, 6.154, 19.798], [8.565, 9.301, 25.927], [9.909, 0.835, 25.371], [2.391, 0.408, 18.772], [8.921, 2.431, 27.605], [6.136, 4.856, 17.566], [1.857, 5.67, 24.993], [4.477, 1.321, 26.052], [6.692, 6.156, 19.88], [4.665, 5.111, 15.401], [8.199, 0.959, 26.486], [5.265, 7.024, 18.507], [10.218, 9.32, 24.671], [8.323, 4.086, 26.701], [8.994, 0.289, 19.936], [0.792, 0.764, 23.266], [5.065, 6.88, 21.115], [2.48, 7.702, 25.784], [1.475, 9.634, 25.532], [5.518, 10.154, 22.809], [7.242, 9.956, 19.323], [6.995, 1.248, 17.748], [4.707, 2.285, 17.528], [5.412, 0.722, 16.852], [1.109, 8.196, 21.412], [9.604, 1.392, 15.841], [0.84, 9.903, 20.981], [9.661, 4.449, 18.68], [2.118, 5.341, 20.648], [8.151, 8.305, 13.906], [0.044, 7.002, 13.357], [6.429, 4.076, 22.996], [9.232, 9.714, 22.836], [8.459, 5.747, 14.4], [7.032, 9.874, 21.415], [9.497, 4.141, 14.737], [5.154, 6.295, 16.745], [0.714, 6.303, 18.186], [3.204, 9.114, 12.107], [6.603, 7.093, 16.095], [6.355, 10.176, 15.528], [7.807, 8.724, 15.785], [1.739, 4.779, 16.966], [10.473, 1.313, 17.402], [2.458, 7.828, 20.295], [2.422, 3.203, 16.055], [2.19, 9.283, 14.37], [3.356, 5.714, 17.73], [7.257, 4.114, 20.331], [6.554, 0.915, 13.538], [0.474, 7.789, 17.23], [3.922, 0.808, 19.87], [5.647, 1.89, 20.101], [4.931, 4.547, 19.921], [1.931, 8.806, 16.83], [5.469, 1.949, 15.164], [8.52, 3.148, 18.39], [1.035, 3.84, 18.667], [4.027, 3.284, 15.008], [6.027, 1.602, 22.714], [7.518, 8.004, 19.974], [7.821, 9.173, 17.66], [4.091, 7.764, 15.899]]}, "structure_after_r2SCAN": {"cell_angstrom": [10.5, 10.5, 33.0], "elements": "Si O O Si Si Si Si O O Si Si O Si O O O O O O Si O O Si O O O O Si O Si O Si O O O O O O Si O O O Si O Si O Si Si O Si O Si Si O O Si O O O O O O O Si O Si O O O O O O O O O O Hf O O O O O O Hf Hf O Hf Hf Hf Hf O Hf O O Hf Hf Hf O O O O O O Hf Hf O O O O O O O Hf O O Hf O O O O O Hf O Hf O O O O O O O Hf O Hf O Hf Hf O O O Hf O Hf Hf O O W W W O W O O O O O O O Sn W O O O O Sn Sn O O O O O O Sn W Sn O O O O O O Sn O O O O", "tags": "111001111100101010001101100110101000101010111000011100101001101101110101111211211211111112111211211121221121112122111221211122121221121121112211111111111111111111111111111111111111111111", "positions_angstrom": [[3.044, 9.2, 15.743], [3.965, 4.721, 10.838], [2.407, 1.046, 12.797], [3.596, 3.694, 6.734], [5.059, 10.08, 8.554], [8.789, 7.032, 13.435], [1.176, 6.15, 13.978], [0.541, 9.781, 12.222], [8.517, 3.16, 13.299], [2.047, 9.973, 12.863], [6.963, 6.134, 8.322], [6.933, 4.547, 8.612], [9.731, 10.229, 11.316], [4.485, 0.013, 5.344], [3.818, 7.163, 10.907], [4.47, 0.942, 7.858], [3.691, 3.31, 13.119], [0.477, 1.61, 8.001], [4.698, 9.013, 7.406], [1.615, 8.083, 7.193], [2.618, 6.148, 13.124], [10.053, 5.663, 9.48], [4.222, 6.594, 6.687], [10.414, 3.632, 11.37], [7.962, 3.448, 10.853], [10.227, 4.294, 7.344], [6.672, 10.283, 8.721], [4.414, 8.628, 11.184], [0.607, 4.632, 13.964], [5.058, 1.201, 6.341], [1.433, 6.518, 15.579], [3.952, 9.093, 5.943], [10.216, 10.532, 9.832], [4.401, 7.62, 5.406], [2.312, 8.982, 5.984], [0.42, 6.954, 7.121], [3.868, 10.559, 16.108], [8.428, 6.353, 7.619], [4.192, 3.42, 9.876], [5.656, 6.439, 7.43], [8.144, 6.776, 11.95], [4.059, 3.789, 8.282], [3.655, 1.926, 12.267], [3.38, 2.246, 10.689], [7.149, 3.234, 9.503], [4.502, 2.638, 5.89], [7.608, 0.792, 7.822], [0.862, 3.185, 7.818], [8.03, 2.126, 8.693], [7.419, 7.91, 11.039], [5.077, 1.131, 12.547], [0.55, 4.678, 10.305], [9.959, 5.845, 7.86], [2.048, 3.235, 6.718], [8.509, 9.159, 11.12], [10.395, 0.1, 8.255], [7.025, 7.167, 9.619], [1.39, 3.783, 9.245], [3.802, 5.15, 6.086], [4.369, 9.62, 9.905], [4.119, 10.304, 21.46], [8.996, 0.065, 7.393], [1.551, 5.726, 10.954], [3.039, 5.894, 11.522], [0.916, 9.347, 7.994], [9.083, 2.821, 11.818], [5.685, 2.774, 9.959], [5.982, 8.481, 11.618], [6.688, 1.162, 6.506], [0.382, 1.985, 14.614], [2.917, 7.122, 7.602], [10.081, 4.629, 16.694], [5.097, 10.437, 18.547], [9.059, 2.718, 22.815], [9.601, 5.523, 22.992], [6.627, 0.522, 27.717], [4.845, 3.42, 21.865], [10.34, 9.148, 18.544], [8.557, 6.298, 26.077], [9.482, 7.821, 16.245], [3.774, 10.389, 24.01], [9.821, 4.258, 25.336], [3.911, 7.329, 24.488], [9.764, 1.072, 21.949], [6.257, 3.427, 18.804], [8.403, 2.659, 15.74], [0.409, 0.624, 19.154], [5.23, 6.531, 23.197], [0.116, 2.679, 24.435], [5.155, 6.098, 26.587], [9.963, 7.739, 21.171], [5.471, 2.574, 24.786], [3.053, 2.749, 20.874], [3.468, 9.69, 26.545], [8.028, 8.43, 22.072], [10.191, 6.178, 24.763], [7.494, 7.876, 25.371], [0.369, 2.074, 20.5], [9.167, 1.183, 11.84], [3.815, 2.756, 23.574], [6.539, 5.1, 27.561], [9.238, 10.315, 15.264], [0.259, 7.799, 25.841], [5.387, 10.141, 26.527], [1.323, 3.822, 21.049], [6.429, 8.508, 23.505], [7.301, 2.965, 25.627], [6.31, 6.252, 24.893], [9.003, 7.829, 23.957], [1.297, 8.33, 23.221], [1.879, 2.761, 25.462], [1.258, 3.8, 23.046], [2.631, 0.833, 25.29], [5.953, 8.169, 26.697], [9.783, 4.511, 20.538], [8.195, 4.52, 22.184], [8.47, 6.072, 18.681], [6.273, 0.554, 24.91], [4.513, 4.385, 25.564], [7.358, 6.48, 21.887], [3.401, 6.83, 27.089], [2.825, 4.399, 24.395], [3.822, 5.128, 22.724], [3.562, 6.365, 19.847], [8.436, 9.556, 25.988], [9.78, 1.09, 25.432], [2.323, 0.585, 18.872], [8.792, 2.685, 27.666], [6.021, 5.028, 17.566], [1.728, 5.924, 25.054], [4.348, 1.576, 26.113], [6.628, 6.417, 19.946], [4.609, 5.38, 15.378], [8.069, 1.214, 26.548], [5.215, 7.24, 18.552], [10.08, 9.58, 24.755], [8.194, 4.341, 26.762], [8.914, 0.488, 20.007], [0.714, 1.017, 23.348], [4.997, 7.065, 21.155], [2.351, 7.957, 25.845], [1.346, 9.888, 25.593], [5.484, 10.405, 22.929], [7.204, 10.143, 19.4], [6.875, 1.552, 17.772], [4.49, 2.423, 17.624], [5.313, 0.967, 17.011], [1.064, 8.424, 21.467], [9.744, 1.43, 15.769], [0.763, 10.141, 21.063], [9.545, 4.653, 18.708], [2.011, 5.589, 20.694], [8.068, 8.401, 13.906], [-0.05, 7.086, 13.39], [6.276, 4.406, 23.018], [9.08, 9.995, 22.916], [8.309, 5.831, 14.41], [6.87, 10.066, 21.447], [9.363, 4.264, 14.806], [5.086, 6.506, 16.8], [0.636, 6.531, 18.224], [3.313, 9.244, 12.177], [6.526, 7.318, 16.132], [6.438, 10.563, 15.386], [7.74, 8.918, 15.762], [1.644, 5.002, 17.036], [10.523, 1.406, 17.369], [2.389, 8.072, 20.301], [2.327, 3.435, 16.085], [2.168, 9.404, 14.386], [3.287, 5.912, 17.775], [7.17, 4.376, 20.375], [6.53, 1.444, 13.878], [0.367, 8.027, 17.3], [3.791, 1.029, 20.022], [5.518, 2.109, 20.166], [4.83, 4.734, 19.933], [1.826, 9.023, 16.828], [5.434, 2.373, 15.303], [8.408, 3.346, 18.443], [0.931, 4.042, 18.699], [3.898, 3.606, 15.021], [5.911, 1.874, 22.795], [7.521, 8.234, 19.994], [7.61, 9.509, 17.594], [4.01, 7.943, 15.976]]}, "run_times": ["melt and quench of 2 cells with the learned potential PET-MAD, 64 runs (186 atoms): 2,515 to 9,291 s each on 4 vCPUs (AMD EPYC, Intel Xeon).", "r²SCAN relaxation, 127 runs (186 atoms): 167 to 864 s each on 16 vCPUs (AMD EPYC, Intel Xeon).", "HSE06 single point, 4 runs (186 atoms): 613 to 890 s each on 16 vCPUs (AMD EPYC)."]}